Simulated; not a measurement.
{"formula": "TlSb", "space_group": "C2/m", "property": "electric field gradients and quadrupole couplings", "method": {"name": "r²SCAN+rVV10", "program": "dft", "known_error": "In our tests on 74 crystals, 83 quadrupole couplings of various elements lay typically 10% from the measured ones, and within 25% four times in five, though small ones can be far off."}, "notes": ["The gradients are for atoms at rest. Vzz is the tensor's principal value of largest size. A coupling is the size of eQVzz/h, for the isotope's tabulated quadrupole moment Q (Stone, IAEA, INDC(NDS)-0833, 2021).", "Spin–orbit coupling is left out, which can move the gradients at and beside Tl and Sb. In our tests it moved some heavy elements' by next to nothing, and Bi's in Bi₂Se₃ by over half.", "We haven't compared a gradient at Tl with measurement, so the known error doesn't cover it."], "caution": "Some of these results are doubtful; see the notes after them.", "structure": {"cell": {"a": 12.651, "b": 4.065, "c": 5.167, "beta": 108.51}, "sites": [["Tl", "4i", 0.0994, 0, 0.315], ["Sb", "4i", 0.3304, 0, 0.1339]], "relaxed_in": "r²SCAN+rVV10", "starting_structure": "a calculated one from the Alexandria database"}, "values": {"sites": {"Tl": {"Vzz_1e21_V_per_m2": -5.81, "asymmetry": 0.49}, "Sb": {"Vzz_1e21_V_per_m2": -19.0, "asymmetry": 0.36, "Vzz_axis": "at 86° to its shortest bond (to Sb)", "isotope": "121Sb", "quadrupole_coupling_size_MHz": 249, "highest_NQR_line_MHz": 73.0}}}, "ground_state": {"method": "r²SCAN+rVV10", "program": "dft", "energy_above_hull_meV_per_atom": 31, "magnetic_order": "none"}, "notes_on_the_results": {"notes": ["By Löwdin's projections, Sb's p orbital along the axis of Vzz holds 1.20 electrons, and the two across it 0.99 each on average. These counts move charge from anions to cations, so they compare only between sites with like neighbours, and to about 0.03 electron. In our tests such counts followed large changes of a gradient, but not always those of about 10%.", "At Tl, a coarser mesh of k-points may change the gradient by up to a quarter, or by 0.04 × 10²¹ V/m² where it is small."]}, "run_times": {"this_property": ["r²SCAN+rVV10 single point with electric field gradients, 2 runs (4 atoms): 23 s (3,600 k-points) and 51 s (9,000 k-points) on 16 vCPUs (Intel Xeon).", "r²SCAN+rVV10 single point (4 atoms, 1,944 k-points): 25 s on 16 vCPUs (Intel Xeon).", "Together these used 26 vCPU-minutes."]}}